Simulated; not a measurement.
{"formula": "NaPdPSe4", "space_group": "I4/mcm", "property": "refractive index and optical absorption", "method": {"name": "r²SCAN+rVV10 by independent particles, moved to HSE06's gap, without excitons, local fields, phonons or spin–orbit coupling", "program": "dft", "known_error": "In our tests on 54 crystals with direct gaps over 1.2 eV, it missed the refractive index measured below the gap by 3% on average, while Abbe numbers were about a quarter too high, and absorption near the edge was often only half the measured."}, "notes": ["The onsets share the error of HSE06's gap. In our tests on nine compounds of Pd, Pt or Ir without moments, none an oxide, fluoride or chloride, HSE06 missed the measured gap by 0.3 eV on average, either way.", "Coordinates of k are in the reciprocal axes of the conventional cell."], "caution": "The crystal's structure or ground state is in some doubt; see the notes after the results.", "structure": {"cell": {"a": 7.478, "c": 13.017}, "sites": [["Na", "4a", 0, 0, 0.25], ["Pd", "4d", 0, 0.5, 0], ["P", "4b", 0, 0.5, 0.25], ["Se", "16l", 0.158, 0.658, 0.1377]], "relaxed_in": "r²SCAN+rVV10", "starting_structure": "a calculated one, made by putting other elements into a structure from the Materials Project or the Crystallography Open Database and relaxing it with the learned potential PET-OMat"}, "values": {"refractive_index_at_long_wavelengths": 2.56, "electronic_permittivity": 6.56, "refractive_index_at_589_nm": 2.89, "refractive_index_at_589_nm_by_polarisation": {"across c": 2.56, "along c": 3.47}, "birefringence_at_long_wavelengths": 0.594, "birefringence_at_589_nm": 0.909, "abbe_number": null, "onset_of_direct_absorption_at_1_per_μm_eV": 2.45, "onset_above_band_gap_eV": 0.77, "onset_of_direct_absorption_at_10_per_μm_eV": 2.69, "direct_absorption_at_589_nm_per_μm": 0, "efficiency_of_an_ideal_solar_cell_0.5_μm_thick_by_direct_absorption_percent": 9.1}, "ground_state": {"method": "r²SCAN+rVV10", "program": "dft", "energy_above_hull_meV_per_atom": 15, "magnetic_order": "none"}, "notes_on_the_results": {"notes": ["Every transition is moved up by 0.80 eV, which makes the least direct gap 2.20 eV, as in HSE06. The band gap in HSE06 is 1.68 eV, and without phonons nothing is absorbed between the two.", "The transition across r²SCAN+rVV10's least direct gap, at the zone-boundary point k = (0.5, 0.5, 0), is forbidden or nearly so: its Kane energy 2|p|²/m is under 0.01 eV. The first transition at that point whose mean Kane energy is 1 eV or more lies 0.39 eV higher.", "Some polarisation reaches 1 per μm at 2.41 eV, and at 2.53 eV all of them do, a spread of 0.12 eV. By axis, it is first reached at 2.53 eV across c and 2.41 eV along c.", "Up to 9 eV, the mean ε₂, smoothed by 0.1 eV, has peaks of 7.5 at 3.3 eV, 7.2 at 4.3 eV, 5.7 at 5.4 eV and 6.2 at 7.0 eV.", "The mean index rises by 0.5418 from 656 to 486 nm, for an Abbe number of 3.5, which doesn't count, since the crystal absorbs at or near those wavelengths.", "Sunlight (AM1.5G) offers 23.2 mA/cm² above the band gap of 1.68 eV, of which a film 500 nm thick on a mirror, with no reflection at its front, absorbs 7.3 by direct transitions. With only the radiative loss of a perfect absorber with that gap, a film's efficiency would be 9.1%. With so indirect a gap a real film also absorbs with a phonon's help, as silicon does, and could be far more efficient.", "The remaining notes are on the crystal's structure and ground state.", "At its size, the gap in r²SCAN+rVV10 is typically 20 to 40% too narrow, by our tests, and can be under half the real one."]}, "run_times": {"this_property": ["HSE06 single point with band energies (14 atoms, 75 k-points, bands at 3 k-points): 49 s on 16 vCPUs (Intel Xeon).", "r²SCAN+rVV10 single point with independent-particle optics (14 atoms, 75 k-points, 172 bands, k·p interpolation between the k-points): 1.7 min on 4 vCPUs (Intel Xeon).", "r²SCAN+rVV10 single point with independent-particle optics (14 atoms, 75 k-points, 1 k-point for the optics, 32 empty bands): 46 s on 4 vCPUs (Intel Xeon).", "Together these used 23 vCPU-minutes."]}}